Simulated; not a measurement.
{"formula": "MgIn2Te4", "space_group": "I-42m", "property": "relaxed structure and formation energy", "method": {"name": "r²SCAN+rVV10", "program": "dft", "known_error": "On compounds with a large volume per atom in our tests, it missed measured formation enthalpies by 0.06 eV per atom and volumes by 1.7% on average. Its competing phases and elements may have used any of our builds. Put on one zero, their energies agreed within 0.13 meV per atom in nine of ten, but about one magnetic run in fifty ended in another state."}, "notes": ["A learned potential took the relaxation's first steps, and DFT finished it. No distortion of lower symmetry was looked for, except any that an order of spins or orbitals brings, so the crystal may be unstable against one.", "The values with spin–orbit coupling rest on a further run, with no atom moved. All the others leave it out.", "The hull is built from a list of measured and predicted phases of these elements, in the same method. Most of those were relaxed by a learned potential and then loosely by DFT, which in a few left the potential's cell as it was.", "The formation energy is relative to hcp Mg, fcc In and trigonal Te.", "The relaxed crystal is itself among the listed phases, one from the Materials Project.", "Without spin–orbit coupling, a narrow gap in r²SCAN+rVV10 of a compound of Sb, Te, Hg or Tl can be too wide as well as too narrow.", "With spin–orbit coupling a gap in r²SCAN+rVV10 is usually too narrow, so it needn't be nearer the real one than the gap without."], "structure": {"cell": {"a": 6.239, "c": 12.61}, "sites": [["Mg", "2a", 0, 0, 0], ["In", "4d", 0, 0.5, 0.25], ["Te", "8i", 0.227, 0.227, 0.3871]], "relaxed_in": "r²SCAN+rVV10", "before_relaxation": {"source": "a calculated one from the Materials Project", "space_group": "I-42m", "cell": {"a": 6.287, "c": 12.772}, "sites": [["Mg", "2a", 0, 0, 0], ["In", "4d", 0, 0.5, 0.25], ["Te", "8i", 0.2303, 0.2303, 0.3853]]}}, "values": {"formation_energy_eV_per_atom": -0.603, "energy_above_hull_meV_per_atom": 0, "cohesive_energy_eV_per_atom": 3.05, "band_gap_eV": 1.17, "gap_is_direct": true, "least_direct_gap_eV": 1.17, "density_g_per_cm3": 5.17, "volume_Å3_per_atom": 35.06, "magnetic_order": "none", "formation_energy_with_spin_orbit_eV_per_atom": -0.597, "band_gap_with_spin_orbit_eV": 0.92, "least_direct_gap_with_spin_orbit_eV": 0.92, "dimensions_of_bonding": 3, "is_polar": false, "nearest_neighbours_Å": {"Mg–Te": 2.8, "In–Te": 2.81}, "neighbours": {"Mg": "4 Te at 2.80 Å [MgTe₄ tetrahedron, angles 105 to 119°]", "In": "4 Te at 2.81 Å [InTe₄ tetrahedron, angles 104 to 112°]", "Te": "1 Mg at 2.80 Å and 2 In at 2.81 Å"}, "lowest_mixture_of_other_formulas": [{"formula": "MgIn6Te10", "space_group": "C2", "share_of_atoms": 0.809, "formation_energy_eV_per_atom": -0.493, "structure_is_by_analogy": true}, {"formula": "MgTe", "space_group": "P6_3mc", "share_of_atoms": 0.191, "formation_energy_eV_per_atom": -1.029, "structure_is_from": "the Materials Project"}], "energy_above_that_mixture_meV_per_atom": -7}, "measured": ["Measured: density 5.39 g/cm³ (β-Cu2HgI4 type)."], "notes_on_the_results": {"notes": ["Through its 4 Te, Mg shares corners with 8 In. Through its 4 Te, In shares corners with 4 Mg and 4 In (In–Te–In 103°).", "Another structure of this formula, one from the Materials Project in space group I-4, lies 4 meV per atom below the crystal, which counts as a tie, and has nearly the same volume.", "No moments survive from a start with parallel spins.", "The band gap is direct, at Γ."]}, "run_times": {"relaxation_and_ground_state": ["The learned potential PET-MAD, first guess at the structure, which DFT may not use (7 atoms): 17 s on 4 vCPUs (AMD EPYC).", "r²SCAN+rVV10 single point, 2 runs (7 atoms): 9 s (32 k-points) and 20 s (36 k-points, spin-polarised) on 4 vCPUs (AMD EPYC).", "r²SCAN+rVV10 relaxation (7 atoms, 36 k-points, 6 steps): 13 s on 4 vCPUs (AMD EPYC).", "r²SCAN+rVV10 relaxation (7 atoms, 147 k-points, 4 steps): 10 s on 16 vCPUs (AMD EPYC).", "r²SCAN+rVV10 single point with band energies, 2 runs (7 atoms, 36 k-points): 11 s (bands at 10 k-points) and 19 s (bands at 39 k-points) on 4 vCPUs (AMD EPYC).", "r²SCAN+rVV10+SOC single point with band energies (7 atoms, 32 k-points, bands at 8 k-points): 27 s on 4 vCPUs (AMD EPYC).", "r²SCAN+rVV10+SOC single point with band energies (7 atoms, 32 k-points, with a search for the band edges over many further k-points): 9 s on 16 vCPUs (AMD EPYC).", "Together these used 13 vCPU-minutes."]}}